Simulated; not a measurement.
{"formula": "Pb8MnSi6O21", "space_group": "R-3c", "property": "relaxed structure and formation energy", "method": {"name": "r²SCAN+U (U = 1.7 eV on Mn)", "program": "dft", "known_error": "On oxides and halides with a U in our tests, it missed measured formation enthalpies by 0.03 eV per atom and volumes by 1% on average. Its competing phases and elements may have used any of our builds. Put on one zero, their energies agreed within 0.13 meV per atom in nine of ten, but about one magnetic run in fifty ended in another state."}, "notes": ["A learned potential took the relaxation's first steps, and DFT finished it. No distortion of lower symmetry was looked for, except any that an order of spins or orbitals brings, so the crystal may be unstable against one.", "The values with spin–orbit coupling rest on a further run, with no atom moved and the spins started along c. All the others leave it out. In our tests on four compounds of Pb, formation energies lay 0.12 eV per atom below measured enthalpies on average without the coupling, and 0.03 below with it.", "The hull is built from a list of measured and predicted phases of these elements, in the same method. Most of those were relaxed by a learned potential and then loosely by DFT, which in a few left the potential's cell as it was.", "The energies of the metals with a U, and of O₂, F₂ and Cl₂, each have a shift that is fitted to measured formation enthalpies.", "A label such as Pb1 counts that element's sites, in the structure's order.", "The formation energy is relative to fcc Pb, Mn's fitted energy, diamond Si and O₂'s fitted energy.", "In our tests on oxides of divalent Mn or Ni, the gap in r²SCAN with a U was mostly too narrow, by up to 1.8 eV.", "r²SCAN+U can choose the wrong magnetic order, or give one to a crystal that really has none."], "caution": "Some of these results are doubtful; see the notes after them.", "structure": {"cell": {"a": 9.843, "c": 38.44}, "sites": [["Pb", "12c", 0, 0, 0.1628], ["Pb", "36f", 0.0211, 0.2573, 0.4604], ["Mn", "6a", 0, 0, 0.25], ["Si", "36f", -0.004, 0.398, 0.9511], ["O", "18e", 0.387, 0, 0.25], ["O", "36f", -0.047, 0.3786, 0.1823], ["O", "36f", 0.0394, 0.186, 0.2121], ["O", "36f", 0.0613, 0.4767, 0.057]], "relaxed_in": "r²SCAN+U (U = 1.7 eV on Mn)", "before_relaxation": {"source": "a calculated one from the Materials Project", "space_group": "R-3c", "cell": {"a": 10.127, "c": 39.381}, "sites": [["Pb", "12c", 0, 0, 0.1624], ["Pb", "36f", 0.0098, 0.265, 0.461], ["Mn", "6a", 0, 0, 0.25], ["Si", "36f", 0.0041, 0.3862, 0.9538], ["O", "18e", 0.3755, 0, 0.25], ["O", "36f", 0.0164, 0.4171, 0.1846], ["O", "36f", 0.0402, 0.1813, 0.2112], ["O", "36f", 0.0758, 0.5086, 0.0432]]}}, "values": {"formation_energy_eV_per_atom": -2.333, "energy_above_hull_meV_per_atom": 0, "band_gap_eV": 3.0, "gap_is_direct": false, "least_direct_gap_eV": 3.06, "density_g_per_cm3": 6.85, "volume_Å3_per_atom": 14.93, "magnetic_order": "ferromagnetic", "kind_of_order_is_decided_in_this_method": false, "net_moment_μB_per_formula_unit": 5.0, "formation_energy_with_spin_orbit_eV_per_atom": -2.265, "band_gap_with_spin_orbit_eV": 2.94, "dimensions_of_bonding": 3, "is_polar": false, "nearest_neighbours_Å": {"Si–O": 1.62, "Pb–O": 2.19, "Mn–O": 2.22}, "neighbours": {"Pb1": "6 O (3 at 2.53 and 3 at 2.66 Å) [3 more O at 3.14 Å]", "Pb2": "5 O at 2.19 to 2.79 Å [1 more O at 3.11 Å]", "Mn": "6 O at 2.22 Å [distorted MnO₆ trigonal prism]", "Si": "4 O (2 at 1.62, 1 at 1.64 and 1 at 1.67 Å) [SiO₄ tetrahedron, angles 106 to 113°]", "O1": "2 Si at 1.67 Å (120° apart)", "O2": "1 Si at 1.62 Å and 3 Pb (1 at 2.37, 1 at 2.66 and 1 at 2.79 Å)", "O3": "1 Si at 1.64 Å, 1 Mn at 2.22 Å (Si–O–Mn 118°) and 2 Pb at 2.49 and 2.53 Å", "O4": "1 Si at 1.62 Å and 2 Pb at 2.19 and 2.75 Å"}, "shortest_distances_of_other_pairs_Å": {"Si–Si": 2.89, "Pb–Si": 3.3, "Mn–Si": 3.31, "Pb–Mn": 3.35, "Pb–Pb": 3.74}, "lowest_mixture_of_other_formulas": [{"formula": "Pb3Si2O7", "space_group": "R-3c", "share_of_atoms": 0.833, "formation_energy_eV_per_atom": -2.273, "structure_is_from": "the Materials Project"}, {"formula": "Mn2SiO4", "space_group": "Pnma", "share_of_atoms": 0.097, "formation_energy_eV_per_atom": -2.529, "structure_is_from": "the Materials Project"}, {"formula": "PbSiO3", "space_group": "P2/c", "share_of_atoms": 0.069, "formation_energy_eV_per_atom": -2.46, "structure_is_from": "the Materials Project"}], "energy_above_that_mixture_meV_per_atom": -23}, "measured": ["Measured: density 6.84 g/cm³ (barysilite, calculated from X-ray cell).", "Measured: density 6.72 g/cm³ (barysilite).", "Measured: volume 14.84 Å³/atom (diffraction)."], "notes_on_the_results": {"notes": ["The crystal's relaxation moved far from the starting structure.", "Through its 6 O, Pb1 shares a face with 1 Mn, edges with 3 Pb, and corners with 3 Pb (Pb–O–Pb 99°) and 6 Si. Through its 5 O, Pb2 shares edges with 2 Pb, and corners with 3 Pb (Pb–O–Pb 98 to 99°), 1 Mn and 5 Si. Through its 6 O, Mn shares faces with 2 Pb, and corners with 6 Pb and 6 Si. Through its 4 O, Si shares corners with 7 Pb, 1 Mn and 1 Si (Si–O–Si 120°).", "The magnetic order is undecided, since the lowest states are too close to rank with confidence. The spins lie 8.6 Å or more apart and hardly couple, so they would be paramagnetic at all but the lowest temperatures.", "The gap depends on the order: in r²SCAN+U and on the same k-points, another state, with opposed spins and no net moment, has a gap that is 0.06 eV wider.", "Occupations of the d shells' natural orbitals, out of 1 for each spin, with U = 1.7 eV on Mn: Mn, majority 1.00 × 3, 0.99 × 2 and minority 0.08 × 2, 0.03 × 2, 0.02.", "The band gap is indirect, from the zone-boundary point k = (0, 0.5, 1) to Γ. Both edges of the gap belong to the majority spin. The least direct gap within one spin lies at Γ. Here k is in the reciprocal axes of the conventional cell."]}, "run_times": {"relaxation_and_ground_state": ["The learned potential PET-OMat, first guess at the structure, which DFT may not use (72 atoms): 13 s on 4 vCPUs (AMD EPYC).", "r²SCAN+U single point, 9 runs (spin-polarised): from 16 s (72 atoms, 16 k-points, light settings) to 88 s (144 atoms, 16 k-points, light settings) on 16 vCPUs (AMD EPYC), summing to 6.3 min.", "r²SCAN+U relaxation (72 atoms, 16 k-points, spin-polarised, 9 steps): 65 s on 16 vCPUs (AMD EPYC).", "r²SCAN+U single point with band energies, 3 runs (72 atoms, spin-polarised): from 26 s (2×2×2 k-mesh, bands at 13 k-points) to 2.0 min (49 k-points, bands at 28 k-points) on 16 vCPUs, summing to 3.3 min.", "r²SCAN+U+SOC single point with band energies (72 atoms, 2×2×2 k-mesh, bands at 13 k-points): 2.5 min on 16 vCPUs (AMD EPYC).", "Together these used 3.5 vCPU-hours."]}}